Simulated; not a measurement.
{"formula": "NaLi2PuBr8", "space_group": "P-1", "property": "relaxed structure and formation energy", "method": {"name": "r²SCAN+rVV10", "program": "dft", "known_error": "On compounds of Pa to Cm in our tests, with or without rVV10, it missed over 50 measured formation enthalpies by 0.07 to 0.08 eV per atom and 147 volumes by 2.2% on average."}, "notes": ["A learned potential took the relaxation's first steps, and DFT finished it. No distortion of lower symmetry was looked for, except any that an order of spins or orbitals brings, so the crystal may be unstable against one.", "The values with spin–orbit coupling rest on a further run, with no atom moved and the spins started along c. All the others leave it out. With Pa to Cm we haven't tested the coupling's effect on the formation energy against measurement, and it can differ much between functionals and between programs.", "The hull is built from a list of measured and predicted phases of these elements, in the same method. Most of those were relaxed by a learned potential and then loosely by DFT, which in a few left the potential's cell as it was.", "In our tests the cohesive energies of Th to Cm missed by up to 1 eV per atom.", "The density takes Pu's mass number as 244.", "A label such as Br1 counts that element's sites, in the structure's order.", "The formation energy is relative to bcc Na, bcc Li, distorted δ-Pu (not its usual form, antiferromagnetic in r²SCAN+rVV10, unlike the real metal) and solid Br₂.", "Our list of phases has no other structure of this formula, so none was compared.", "A partly filled 5f shell has several states in r²SCAN, and a calculation can end in one that is up to 0.1 eV per atom above the lowest, with another gap and another ranking of the magnetic orders.", "The moments on plutonium are the spins alone, without the orbital moment, which opposes the spin and is usually as large or larger. The real moments on plutonium, and their order, may be quite different, or they may vanish.", "Plutonium has no stable isotope, so this crystal is radioactive.", "Its gap is called direct or indirect in the zone of the magnetic cell, which is twice as large as the crystal's primitive cell and folds its bands. r²SCAN puts the filled 5f levels of plutonium too high and the empty ones too low, so the real gap may be much wider than r²SCAN's, as it was by 1.5 to 2 eV in our tests of three dioxides.", "r²SCAN+rVV10 can choose the wrong magnetic order, or give one to a crystal that really has none."], "caution": "Some of these results are doubtful; see the notes after them.", "structure": {"cell": {"a": 6.664, "b": 6.746, "c": 8.47, "alpha": 72.74, "beta": 91.36, "gamma": 78.81}, "sites": [["Na", "1a", 0, 0, 0], ["Li", "2i", 0.4575, 0.3476, 0.1643], ["Pu", "1b", 0, 0, 0.5], ["Br", "2i", 0.0889, 0.2687, 0.2101], ["Br", "2i", 0.1415, 0.2243, 0.6717], ["Br", "2i", 0.3736, 0.7498, 0.536], ["Br", "2i", 0.4013, 0.7385, 0.0775]], "relaxed_in": "r²SCAN+rVV10", "before_relaxation": {"source": "a calculated one from the Alexandria database", "space_group": "P-1", "cell": {"a": 6.82, "b": 7.391, "c": 8.915, "alpha": 70.75, "beta": 88.87, "gamma": 77.8}, "sites": [["Na", "1a", 0, 0, 0], ["Li", "2i", 0.4718, 0.3563, 0.1659], ["Pu", "1b", 0, 0, 0.5], ["Br", "2i", 0.1352, 0.2173, 0.22], ["Br", "2i", 0.1558, 0.191, 0.6598], ["Br", "2i", 0.3471, 0.7252, 0.5548], ["Br", "2i", 0.3771, 0.7224, 0.0659]]}}, "values": {"formation_energy_eV_per_atom": -1.446, "energy_above_hull_meV_per_atom": 100, "cohesive_energy_eV_per_atom": 3.11, "band_gap_eV": 0.35, "gap_is_direct": true, "least_direct_gap_eV": 0.35, "density_g_per_cm3": 4.3, "volume_Å3_per_atom": 29.61, "magnetic_order": "antiferromagnetic", "kind_of_order_is_decided_in_this_method": true, "net_moment_μB_per_formula_unit": 0.0, "formation_energy_with_spin_orbit_eV_per_atom": -1.466, "band_gap_with_spin_orbit_eV": 0.38, "dimensions_of_bonding": 3, "is_polar": false, "nearest_neighbours_Å": {"Li–Br": 2.45, "Pu–Br": 2.66, "Na–Br": 2.84}, "neighbours": {"Na": "6 Br (2 at 2.84, 2 at 3.01 and 2 at 3.02 Å) [NaBr₆ octahedron, angles 78 to 102°]", "Li": "4 Br at 2.45 to 2.63 Å [LiBr₄, with angles of 101 to 130°]", "Pu": "6 Br (2 at 2.66, 2 at 2.68 and 2 at 2.74 Å) [PuBr₆ octahedron]", "Br1": "1 Li at 2.63 Å, 1 Pu at 2.74 Å and 1 Na at 3.01 Å", "Br2": "1 Pu at 2.66 Å and 1 Na at 3.02 Å", "Br3": "1 Li at 2.59 Å and 1 Pu at 2.68 Å", "Br4": "2 Li at 2.45 and 2.47 Å (77° apart) and 1 Na at 2.84 Å"}, "shortest_distances_of_other_pairs_Å": {"Li–Li": 3.07}, "lowest_mixture_of_other_formulas": [{"formula": "Li2PuBr6", "space_group": "C2/m", "share_of_atoms": 0.75, "formation_energy_eV_per_atom": -1.662, "structure_is_by_analogy": true}, {"formula": "NaBr", "space_group": "Fm-3m", "share_of_atoms": 0.167, "formation_energy_eV_per_atom": -1.8, "structure_is_from": "the Materials Project"}, {"formula": "Br2", "share_of_atoms": 0.083}], "energy_above_that_mixture_meV_per_atom": 100}, "notes_on_the_results": {"notes": ["The crystal's relaxation moved far from the starting structure.", "Through its 6 Br, Na shares edges with 2 Pu, and corners with 6 Li. Through its 4 Br, Li shares an edge with 1 Li, and corners with 3 Na and 2 Pu. Through its 6 Br, Pu shares edges with 2 Na, and corners with 4 Li.", "Spin–orbit coupling changes the gap by at most a third, and on average narrows the direct gaps by under a third of the least one, so the bands are taken not to be inverted by it."]}, "run_times": {"relaxation_and_ground_state": ["The learned potential PET-OMat, first guess at the structure, which DFT may not use (12 atoms): 8 s on 4 vCPUs (AMD EPYC).", "r²SCAN+rVV10 single point, 24 runs (spin-polarised): from 19 s (12 atoms, 72 k-points, light settings) to 5.1 min (24 atoms, 60 k-points) on 16 vCPUs (Intel Xeon), summing to 31 min.", "r²SCAN+rVV10 relaxation, 2 runs (12 atoms, spin-polarised): 1.8 min (72 k-points, 2 steps) and 6.7 min (48 k-points, 8 steps) on 16 vCPUs (Intel Xeon).", "r²SCAN+rVV10 single point with band energies, 3 runs (24 atoms, spin-polarised): from 2.7 min (24 k-points, bands at 13 k-points) to 6.5 min (60 k-points, bands at 28 k-points) on 16 vCPUs (Intel Xeon), summing to 12 min.", "r²SCAN+rVV10+SOC single point with band energies, 2 runs (24 atoms, 24 k-points): 13 min (bands at 13 k-points) and 72 min (with a search for the band edges over many further k-points) on 16 vCPUs (Intel Xeon).", "Together these used 36 vCPU-hours."]}}